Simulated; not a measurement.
{"formula": "BaScNi4P4", "space_group": "P4/mmm", "property": "orbital make-up of the electronic states", "method": {"name": "r²SCAN, with Löwdin's projections of the states", "program": "our DFT code", "known_error": "In our tests on 61 crystals, our DFT code and VASP agreed within 0.05 eV on a centre and 1 point on a share nine times in ten, but another choice of orbitals often changes a share by 10 to 60% of itself, and typically moves a centre by 0.1 eV, or by 0.3 for an early metal's d and 0.7 for a metal's p."}, "notes": ["Our DFT code projects the states on free atoms' orbitals, made orthogonal by Löwdin's method, and our own script averages over energy, so counts and shares are approximate.", "A shell's centre is the mean energy of the middle 80% of its filled states, over all its element's atoms, and its marks are the means around their 10% and 90% points. Its count includes its share of the bonds, so a formally empty shell has one too.", "Energies are from the Fermi level, and states are counted down to −12 eV, or −17 for Ba 5p, Sc 3d and P 3p. A shell may have gaps between its marks, so its centre is a mean and needn't be a level. Weight in a distant band can pull a mark far out, and the centre too.", "Densities of states are of both spins, and are converged to about 5%, except beside narrow peaks and in dips. Those at the Fermi level are averaged over about 0.1 eV, so beside a steep edge they take in its tail.", "The rest of the states lies in shells that aren't named, such as most elements' outer s, or in no orbital, as between the atoms. Most metals' empty p shells aren't projected on, so their neighbours' counts and shares take in part of that weight.", "The empty d shell of Ba is projected on for the shares, and not for the counts.", "The d shells of Ba and Sc are wide enough to take in part of the neighbours' states, so their weight in the filled states and at the Fermi level can be too high.", "These states are calculated without spin–orbit coupling, which would split Ba 5p."], "values": {"filled_shells": {"Ba 5p": {"electrons_per_atom": 6.0, "centre_eV": -13.68, "lower_mark_eV": -14.3, "upper_mark_eV": -12.3}, "Sc 3d": {"electrons_per_atom": 2.0, "centre_eV": -2.68, "lower_mark_eV": -8.3, "upper_mark_eV": -0.3}, "Ni 3d": {"electrons_per_atom": 8.9, "centre_eV": -2.56, "lower_mark_eV": -4.6, "upper_mark_eV": -0.8}, "P 3p": {"electrons_per_atom": 4.0, "centre_eV": -4.63, "lower_mark_eV": -7.5, "upper_mark_eV": -1.1}}, "states_at_the_fermi_level_per_eV_per_atom": 0.56, "mean_states_per_eV_per_atom_in_ranges_from_the_fermi_level": {"−1.5 to 0 eV": 0.69, "−0.3 to 0 eV": 0.6, "0 to 0.3 eV": 0.49, "0 to 1.5 eV": 0.33}, "shares_at_the_fermi_level_percent": {"Ni 3d": 47, "P 3p": 29, "Sc 3d": 9, "Ba 5d": 5, "the rest": 11}, "states_at_the_fermi_level_per_eV_per_atom_of_its_element": {"Ba 5d": 0.29, "Sc 3d": 0.49, "Ni 3d": 0.66, "P 3p": 0.41}}, "structure": {"cell": {"a": 3.801, "c": 10.766}, "sites": [["Ba", "1a", 0, 0, 0], ["Sc", "1d", 0.5, 0.5, 0.5], ["Ni", "4i", 0, 0.5, 0.2909], ["P", "2g", 0, 0, 0.3968], ["P", "2h", 0.5, 0.5, 0.1805]], "relaxed_in": "r²SCAN", "starting_structure": "a calculated one, made by putting other elements into a structure from the Materials Project or the Crystallography Open Database and relaxing it with the learned potential PET-OMat"}, "ground_state": {"method": "r²SCAN", "program": "our DFT code", "energy_above_hull_meV_per_atom": 27, "magnetic_order": "none"}, "notes_on_the_results": {"notes": ["Within 1.5 eV of the Fermi level the density of states, per eV and atom and averaged over about 0.1 eV, is highest (1.03) at −0.60 eV. It stays above half of that from −1.28 to +0.13 eV. Within 1.5 eV of the Fermi level it is lowest (0.14) at +1.40 eV."]}, "run_times": {"this_property": ["Our DFT code, r²SCAN single point with density of states, 2 runs (10 atoms, 324 k-points, 1,734-point k-mesh for the density of states): 12 to 17 s each on 16 vCPUs (AMD EPYC).", "Of these, the runs added for the analysis of the shells (methods run: r²SCAN) used 3.2 vCPU-minutes.", "Of these, the runs added for the analysis of the Fermi level (methods run: r²SCAN) used 4.5 vCPU-minutes.", "A calculation may also rest on runs that weren't added for it."]}}